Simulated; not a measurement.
{"material": "amorphous SiO₂/largely crystalline HfO₂ with an oxide layer of 75% Ba and 25% Yb", "family": "dipole layers between amorphous silica and largely crystalline hafnia", "design": {"dopant": "Yb", "codopant": "Ba", "share": 75}, "added_cations_1e14_per_cm2": {"Ba": 5.44, "Yb": 1.81}, "method": "Learned potentials made this structure. NEP89 quenched the two films, and PET-MAD relaxed them, and then, with every mass set to 25 u, melted the middle of the stack at 5000 K, held it at 3200 K for 4.5 ps, cooled it to 1400 K in 9 ps and then to 100 K, and relaxed it. r²SCAN in VASP at 420 eV (PAW, Γ point, dipole correction) then relaxed it for up to 12 steps, towards 0.12 eV/Å. Atoms tagged 0 stayed where the potentials put them, and those tagged 2 moved as one body. A threshold shift is the vacuum step of a blank, which is the same stack with a layer of HfO₂, less this stack's. The learned potential is poor for open 4f shells, so it melted Lu in place of Yb, and only the DFT relaxation tells the two apart. There Yb is trivalent, with its 4f electrons held in the core, so their levels are left out of the gap. Our DFT code has no PAW file of Eu, Gd or Yb with 4f in the core, so VASP calculated these cells. The undoped ones are our DFT code's.", "check_against_measurements": "This method missed its check: for six elements, differences between mean shifts were 0.32 V off, where 0.25 was allowed and predicting no change gives 0.44. That supports a large change's direction, and not its size. The other quantities are unchecked. No measured shift was compared for Ba. No measured shift was compared for Yb.", "limits": "There is no silicon channel, gate metal or fixed charge, and the layer was put at the interface by hand. The potentials have no explicit long-range electrostatics. PET-MAD's energies favour large dipoles more than r²SCAN's do, so it probably exaggerates differences between layers. The slab's free faces can set its gap. The melt's height is fixed by an assumed volume for each oxide, which the added thickness mostly repeats.", "note": "This is one small glass. Its step scatters from glass to glass by 0.6 to 1.2 V, depending on the layer, so only the mean of many is a prediction. A state's shares are of its weight inside VASP's PAW spheres, and another division would give other shares.", "zero_of_the_shifts": "The blank only adds HfO₂ to HfO₂, which should shift nothing, yet its vacuum step lies 0.26 ± 0.05 V from that of the stack with no layer, for an unknown cause. So the zero of these shifts is unsure by about that much, and those from the blank were mostly more negative than the measured ones.", "threshold_shift_of_all_cells_V": {"mean": -1.179, "standard_error": 0.086, "cells": 127, "mean_from_the_stack_with_no_layer": -0.911}, "r2SCAN": {"vacuum_step_hafnia_less_silica_eV": -0.783, "slab_gap_eV": 4.272, "highest_filled_state_shares": {"O": 0.97, "Si": 0.0, "Hf": 0.02, "Ba": 0.01, "Yb": 0.0}, "lowest_empty_state_shares": {"O": 0.15, "Si": 0.0, "Hf": 0.85, "Ba": 0.0, "Yb": 0.0}, "threshold_shift_V": -0.215, "largest_force_left_eV_per_angstrom": 0.17, "dopants": {"Ba": {"effective_coordination_number": 5.25, "oxygen_bond_angstrom": 2.726, "share_of_its_oxygens_on_Si": 0.57, "share_of_its_oxygens_on_Hf": 0.52}, "Yb": {"effective_coordination_number": 5.69, "oxygen_bond_angstrom": 2.204, "share_of_its_oxygens_on_Si": 0.33, "share_of_its_oxygens_on_Hf": 0.67}}, "Si_O_Si_bridges": 43, "oxygens_on_one_Si": 10, "O_O_bonds": 0}, "structure_from_the_learned_potentials": {"cell_angstrom": [10.5, 10.5, 30.0], "elements": "O O Si Si Si Si O Si O O O Si O O O O O O O O Si Si Si Si O O O O O O O Si O O O O O O Si O Si O O O Si Si Si Si O O Si Si Si O O O Si O O O O O O Si Si Si O O O O O O Hf O O O Hf O Hf O O Hf Hf O Hf O O O O Hf O Hf Hf O O O O O O O O O O O O O O O O Hf O O Hf Hf O Hf O O O O Hf Hf Hf O Hf Hf Hf Hf O O O O O O Hf O O O O Hf Hf O O Hf Ba O Ba Ba O Ba O Yb O O O Ba Yb O O O Ba", "tags": "01000011111001110101001001000010001001101101101111101111101100010011000011211122222122212221112211222121211111121222211212121221121122211211212111111111111111111", "positions_angstrom": [[1.488, 1.186, 7.238], [3.711, 1.153, 10.541], [5.208, 3.607, 6.582], [2.001, 6.512, 8.803], [0.108, 1.765, 7.932], [2.524, 10.424, 7.012], [0.324, 5.377, 11.652], [7.859, 10.39, 16.13], [3.654, 3.248, 12.089], [3.72, 0.786, 13.241], [7.085, 2.148, 12.409], [10.142, 4.735, 8.232], [2.964, 9.984, 8.531], [7.25, 8.412, 10.942], [5.21, 9.476, 10.089], [8.495, 7.511, 13.153], [0.076, 7.246, 5.438], [1.185, 9.917, 10.856], [6.92, 10.474, 6.45], [7.235, 10.17, 12.97], [5.449, 0.636, 6.784], [6.545, 5.991, 6.724], [4.433, 4.675, 11.998], [3.738, 6.014, 6.447], [5.057, 3.62, 8.198], [6.692, 3.767, 10.165], [7.717, 6.801, 5.968], [5.443, 2.107, 6.105], [2.614, 6.814, 5.614], [1.752, 9.341, 6.08], [1.986, 7.353, 10.209], [5.653, 4.68, 9.262], [9.348, 0.839, 7.423], [1.266, 7.563, 7.807], [7.341, 0.552, 10.472], [9.539, 5.99, 7.412], [3.376, 6.123, 8.032], [1.441, 7.969, 12.699], [9.423, 4.978, 11.05], [9.103, 8.836, 6.553], [7.855, 0.753, 12.019], [0.236, 1.563, 9.552], [10.342, 3.314, 7.452], [8.045, 1.403, 15.583], [7.082, 3.598, 11.722], [9.23, 7.217, 6.368], [3.17, 1.682, 12.029], [8.117, 7.514, 14.779], [4.602, 5.179, 10.42], [9.344, 4.314, 9.565], [0.441, 0.874, 11.028], [4.172, 0.146, 9.41], [1.029, 8.318, 11.179], [8.605, 4.015, 12.087], [8.337, 6.177, 10.884], [9.919, 8.185, 10.97], [8.53, 7.614, 11.547], [7.96, 9.428, 8.648], [1.529, 1.717, 11.905], [9.525, 0.822, 11.869], [6.523, 4.466, 6.156], [3.907, 4.44, 6.019], [3.986, 0.092, 6.265], [6.905, 9.618, 9.901], [1.427, 7.761, 6.19], [8.323, 10.082, 7.221], [5.972, 4.454, 12.58], [3.685, 5.751, 12.905], [5.176, 6.732, 6.257], [1.083, 5.178, 8.843], [6.45, 5.825, 8.374], [5.37, 0.556, 8.404], [9.226, 4.769, 19.002], [5.708, 4.128, 17.12], [7.535, 4.348, 22.739], [3.984, 8.218, 18.447], [7.346, 1.73, 20.447], [0.187, 3.388, 19.473], [7.535, 8.129, 24.118], [0.54, 6.882, 22.537], [4.035, 4.353, 22.749], [5.786, 5.464, 23.022], [4.033, 8.132, 24.124], [2.296, 10.046, 16.681], [5.785, 0.22, 23.031], [0.535, 4.352, 22.748], [9.285, 1.583, 24.511], [7.474, 5.873, 18.821], [2.284, 1.588, 24.518], [4.035, 2.884, 24.142], [5.785, 1.585, 24.509], [2.073, 4.557, 19.121], [7.537, 7.203, 20.404], [3.999, 5.447, 18.948], [2.285, 9.28, 24.555], [2.285, 4.032, 24.562], [1.928, 4.317, 17.154], [2.288, 0.424, 20.927], [9.281, 4.028, 24.56], [0.538, 9.606, 22.739], [4.027, 1.634, 22.555], [9.343, 8.364, 20.714], [2.284, 6.837, 24.502], [5.496, 2.811, 20.069], [7.534, 1.63, 22.553], [3.996, 0.454, 18.727], [0.492, 8.576, 18.716], [5.811, 5.675, 20.866], [9.289, 5.776, 20.839], [5.953, 4.488, 19.036], [7.843, 3.395, 19.481], [4.023, 6.882, 22.538], [9.289, 9.763, 19.104], [0.537, 8.13, 24.123], [5.787, 9.276, 24.55], [2.285, 0.226, 23.036], [7.535, 9.603, 22.732], [2.184, 5.72, 20.859], [7.553, 0.549, 18.959], [4.033, 9.607, 22.739], [0.562, 7.268, 20.388], [0.535, 2.883, 24.143], [4.025, 1.484, 20.438], [9.286, 6.833, 24.49], [0.728, 1.717, 20.448], [9.285, 5.464, 23.022], [2.285, 5.47, 23.027], [4.04, 7.063, 20.32], [5.765, 0.408, 20.914], [5.788, 4.029, 24.561], [9.212, 10.206, 17.098], [2.359, 8.239, 20.432], [5.783, 6.836, 24.489], [0.537, 1.635, 22.556], [7.535, 2.881, 24.139], [2.568, 2.842, 20.05], [9.328, 0.772, 20.81], [9.284, 9.273, 24.548], [6.692, 6.819, 15.018], [0.48, 5.495, 16.175], [9.286, 0.22, 23.032], [5.728, 8.177, 20.478], [7.533, 6.876, 22.535], [2.329, 9.57, 18.598], [4.321, 1.132, 16.026], [1.832, 6.754, 15.34], [0.592, 8.992, 15.025], [5.194, 8.903, 12.81], [9.41, 4.347, 17.047], [10.492, 1.996, 16.704], [0.533, 4.441, 14.601], [5.871, 9.595, 18.806], [0.665, 0.606, 18.84], [7.725, 8.486, 18.816], [9.413, 6.794, 15.491], [7.547, 4.069, 15.182], [1.581, 5.834, 13.255], [0.505, 5.94, 18.758], [6.314, 10.122, 16.666], [8.208, 9.097, 15.151], [4.306, 6.365, 16.377]]}, "structure_after_r2SCAN": {"cell_angstrom": [10.5, 10.5, 30.0], "elements": "O O Si Si Si Si O Si O O O Si O O O O O O O O Si Si Si Si O O O O O O O Si O O O O O O Si O Si O O O Si Si Si Si O O Si Si Si O O O Si O O O O O O Si Si Si O O O O O O Hf O O O Hf O Hf O O Hf Hf O Hf O O O O Hf O Hf Hf O O O O O O O O O O O O O O O O Hf O O Hf Hf O Hf O O O O Hf Hf Hf O Hf Hf Hf Hf O O O O O O Hf O O O O Hf Hf O O Hf Ba O Ba Ba O Ba O Yb O O O Ba Yb O O O Ba", "tags": "01000011111001110101001001000010001001101101101111101111101100010011000011211122222122212221112211222121211111121222211212121221121122211211212111111111111111111", "positions_angstrom": [[1.488, 1.186, 7.238], [3.683, 1.197, 10.49], [5.208, 3.607, 6.582], [2.001, 6.512, 8.803], [0.108, 1.765, 7.932], [2.524, 10.424, 7.012], [0.315, 5.431, 11.589], [8.195, 10.77, 15.748], [3.63, 3.31, 12.048], [3.719, 0.847, 13.173], [7.053, 2.164, 12.382], [10.142, 4.735, 8.232], [2.964, 9.984, 8.531], [7.282, 8.448, 10.916], [5.211, 9.503, 10.108], [8.796, 7.678, 12.995], [0.076, 7.246, 5.438], [1.166, 9.998, 10.757], [6.92, 10.474, 6.45], [7.176, 10.198, 12.943], [5.449, 0.636, 6.784], [6.545, 5.991, 6.724], [4.446, 4.717, 11.972], [3.738, 6.014, 6.447], [5.057, 3.62, 8.198], [6.69, 3.776, 10.16], [7.717, 6.801, 5.968], [5.443, 2.107, 6.105], [2.614, 6.814, 5.614], [1.752, 9.341, 6.08], [2.047, 7.391, 10.176], [5.653, 4.68, 9.262], [9.348, 0.839, 7.423], [1.266, 7.563, 7.807], [7.358, 0.584, 10.454], [9.539, 5.99, 7.412], [3.376, 6.123, 8.032], [1.41, 8.102, 12.57], [9.41, 5.002, 11.028], [9.103, 8.836, 6.553], [7.84, 0.779, 12.017], [0.211, 1.634, 9.548], [10.342, 3.314, 7.452], [8.413, 1.73, 15.085], [7.077, 3.61, 11.715], [9.23, 7.217, 6.368], [3.159, 1.735, 11.97], [8.331, 7.821, 14.584], [4.6, 5.206, 10.396], [9.326, 4.321, 9.554], [0.417, 0.934, 11.006], [4.172, 0.146, 9.41], [1.033, 8.397, 11.042], [8.598, 4.047, 12.081], [8.315, 6.197, 10.868], [9.965, 8.169, 10.668], [8.62, 7.669, 11.404], [7.96, 9.428, 8.648], [1.51, 1.766, 11.895], [9.514, 0.845, 11.858], [6.523, 4.466, 6.156], [3.907, 4.44, 6.019], [3.986, 0.092, 6.265], [6.904, 9.653, 9.895], [1.427, 7.761, 6.19], [8.323, 10.082, 7.221], [5.972, 4.48, 12.566], [3.744, 5.836, 12.865], [5.176, 6.732, 6.257], [1.083, 5.178, 8.843], [6.45, 5.825, 8.374], [5.37, 0.556, 8.404], [9.518, 5.166, 18.756], [6.03, 4.564, 16.831], [7.846, 4.853, 22.353], [4.273, 8.653, 18.084], [7.641, 2.149, 20.078], [0.522, 3.932, 19.363], [7.847, 8.634, 23.732], [0.851, 7.387, 22.151], [4.346, 4.859, 22.363], [6.097, 5.969, 22.636], [4.345, 8.637, 23.738], [2.599, 10.48, 16.354], [6.097, 0.725, 22.645], [0.847, 4.858, 22.362], [9.596, 2.088, 24.125], [7.808, 6.308, 18.486], [2.596, 2.093, 24.132], [4.346, 3.389, 23.756], [6.097, 2.09, 24.122], [2.37, 4.98, 18.844], [7.86, 7.678, 20.02], [4.303, 5.874, 18.636], [2.597, 9.785, 24.169], [2.596, 4.537, 24.175], [2.261, 4.714, 16.887], [2.599, 0.872, 20.548], [9.593, 4.533, 24.174], [0.849, 10.112, 22.352], [4.339, 2.14, 22.169], [9.665, 8.851, 20.329], [2.595, 7.342, 24.116], [5.797, 3.225, 19.667], [7.845, 2.135, 22.167], [4.316, 0.872, 18.364], [0.801, 9.034, 18.329], [6.117, 6.144, 20.505], [9.616, 6.288, 20.489], [6.265, 4.939, 18.74], [8.124, 3.871, 19.261], [4.334, 7.388, 22.152], [9.602, 10.242, 18.73], [0.848, 8.635, 23.737], [6.099, 9.781, 24.164], [2.597, 0.731, 22.65], [7.847, 10.108, 22.346], [2.477, 6.207, 20.49], [7.858, 1.0, 18.576], [4.345, 10.112, 22.352], [0.853, 7.738, 19.996], [0.846, 3.388, 23.757], [4.341, 1.916, 20.062], [9.598, 7.338, 24.104], [1.043, 2.158, 20.074], [9.596, 5.969, 22.636], [2.596, 5.975, 22.641], [4.346, 7.533, 19.937], [6.073, 0.851, 20.543], [6.1, 4.535, 24.175], [9.535, 10.673, 16.743], [2.655, 8.697, 20.048], [6.095, 7.341, 24.103], [0.848, 2.14, 22.17], [7.846, 3.386, 23.753], [2.893, 3.246, 19.639], [9.638, 1.225, 20.432], [9.595, 9.778, 24.162], [6.819, 7.282, 14.729], [0.689, 5.836, 16.069], [9.598, 0.725, 22.645], [6.042, 8.621, 20.073], [7.845, 7.382, 22.148], [2.643, 10.032, 18.272], [4.649, 1.462, 15.62], [1.974, 7.046, 15.119], [0.831, 9.305, 14.884], [5.229, 8.808, 12.822], [9.728, 4.562, 16.869], [10.923, 2.349, 16.12], [0.694, 4.677, 14.518], [6.181, 10.031, 18.418], [0.964, 1.085, 18.449], [8.054, 8.945, 18.443], [9.519, 6.987, 15.369], [7.914, 4.427, 14.998], [1.628, 6.014, 13.12], [0.778, 6.373, 18.35], [6.66, 10.533, 16.295], [8.604, 9.387, 14.916], [4.482, 6.582, 16.071]]}, "run_times": ["melt and quench of 2 cells with the learned potential PET-MAD, 64 runs (161 atoms): 2,278 to 5,481 s each on 4 vCPUs (AMD EPYC, Intel Xeon).", "r²SCAN relaxation in VASP, 127 runs (161 atoms): 1,347 to 9,140 s each on 16 vCPUs (AMD EPYC, Intel Xeon).", "HSE06 single point in VASP, 4 runs (161 atoms): 1,898 to 2,344 s each on 16 vCPUs (AMD EPYC)."]}